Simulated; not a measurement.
{"formula": "KCu2VCl8", "space_group": "P-1", "property": "magnetic ordering temperature, exchange couplings and magnons", "method": {"name": "r²SCAN+rVV10 fit to collinear orders' energies, with a classical Monte Carlo", "program": "The DFT code and UppASD 6.0.2", "known_error": "On insulators in our tests, it came within a quarter of the measured ordering temperature for 8 of 17, and was mostly too high."}, "notes": ["This fit gave KCuF₃ five times its measured temperature, so with spins on Cu its temperatures may be far too high.", "The Curie–Weiss temperature is much rougher than an ordering temperature, and can have the wrong sign where couplings compete.", "A coupling's neighbours are the number of such pairs that an atom of its first site has, on average.", "The remaining notes are on the crystal's structure and ground state.", "r²SCAN binds monovalent Cu in halides too weakly against divalent Cu and the metal, by 0.3 to 0.5 eV for each Cu atom in our tests against measurement. So it makes the real CuCl, CuBr and CuI unstable, and halides with less Cu too stable.", "Without a U, the gap in r²SCAN+rVV10 of a compound with moments on an open d shell can be several times too narrow.", "r²SCAN+rVV10 can choose the wrong magnetic order, or give one to a crystal that really has none."], "caution": "Some of these results are doubtful; see the notes after them.", "structure": {"cell": {"a": 5.932, "b": 6.391, "c": 8.089, "alpha": 72.06, "beta": 80.49, "gamma": 84.23}, "sites": [["K", "1a", 0, 0, 0], ["Cu", "2i", 0.4754, 0.5257, 0.8099], ["V", "1g", 0, 0.5, 0.5], ["Cl", "2i", 0.0834, 0.5129, 0.7743], ["Cl", "2i", 0.1605, 0.8234, 0.3688], ["Cl", "2i", 0.3521, 0.3053, 0.4586], ["Cl", "2i", 0.5069, 0.7718, 0.9581]], "relaxed_in": "r²SCAN+rVV10", "starting_structure": "a calculated one from the Alexandria database"}, "values": {"neel_temperature_K": 77, "mean_field_temperature_K": 235, "curie_weiss_temperature_K": -10, "model_keeps_the_order": true, "magnon_bandwidth_meV": 479, "fastest_magnon_speed_km_per_s": 32, "slowest_magnon_speed_km_per_s": 19, "mean_spins_with_what_they_induce_μB": {"Cu": 0.5, "V": 1.0}, "chief_couplings": [{"pair": "Cu–Cu", "distance_Å": 3.05, "neighbours": 1, "spins": "parallel", "J_meV": 49.8}, {"pair": "Cu–Cu", "distance_Å": 5.93, "neighbours": 2, "spins": "parallel", "J_meV": 0.6}, {"pair": "Cu–Cu", "distance_Å": 5.95, "neighbours": 1, "spins": "parallel", "J_meV": -1.1}, {"pair": "Cu–Cu", "distance_Å": 6.39, "neighbours": 2, "spins": "opposed", "J_meV": -2.6}, {"pair": "Cu–V", "distance_Å": 3.68, "neighbours": 1, "spins": "opposed", "J_meV": -7.8}, {"pair": "Cu–V", "distance_Å": 4.12, "neighbours": 1, "spins": "opposed", "J_meV": -4.8}, {"pair": "Cu–V", "distance_Å": 5.78, "neighbours": 1, "spins": "opposed", "J_meV": -1.3}, {"pair": "Cu–V", "distance_Å": 6.78, "neighbours": 1, "spins": "opposed", "J_meV": 0.7}]}, "ground_state": {"method": "r²SCAN+rVV10", "program": "dft", "energy_above_hull_meV_per_atom": 59, "magnetic_order": "antiferromagnetic"}, "notes_on_the_results": {"notes": ["The couplings are from the energies of collinear orders, with the relaxed crystal held. 28 runs were made, in cells of up to 24 atoms, of which 1 is left out, for moments that changed their sizes or directions. The k-meshes have 36 to 75 points.", "They are fitted to E = −Σ J e·e over pairs of unit vectors, so a positive J favours parallel spins. There are 16 couplings, out to 7.4 Å, which take in those of longer bonds. Of the couplings, 8 are too small to tell from none, and taken as none. The fit has no separate term for one bond within that reach, at 7.32 Å, so its coupling is either missing or taken in by others. The fit misses the energies by 0.38 meV per spin, where those energies span 52 meV per spin. With only 8 of the couplings it misses by 0.73, so the others may be standing in for something else, and the results are rough.", "All of one atom's couplings add up to: Cu +68.2, V +26.4 meV. In such a sum each counts as positive where it favours this order. In the model, parallel spins lie 21 meV per spin above this order, with the structure held.", "In the model this order is stable against every small turn, so no spiral, canting or other order lies lower.", "The magnons are from linear spin-wave theory without anisotropy. The highest magnons lie above this calculation's gap of about 0.34 eV, though the theory assumes that they lie far below the electrons' own excitations. So their bandwidth may be far too high.", "With the same couplings, quantum spins that all had one S would have mean-field and Curie–Weiss temperatures (S + 1)/S times as large as these classical ones. But the model's moments differ in size, and if the real spins do too, no such factor holds."]}, "run_times": {"this_property": ["r²SCAN+rVV10 single point, 28 runs (spin-polarised): from 21 s (12 atoms, 75 k-points) to 69 s (24 atoms, 40 k-points) on 16 vCPUs, summing to 18 min.", "UppASD, classical Heisenberg Monte Carlo temperature scan with the model's ground state and spin waves (6 spins and 28 couplings per cell, supercells of some thousands of spins): 25 s on 16 vCPUs (AMD EPYC).", "Together these used 5.0 vCPU-hours."]}}